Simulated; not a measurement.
{"formula": "Ta6Rh5Ir", "space_group": "Immm", "property": "Mössbauer parameters", "of": {"nucleus": "193Ir"}, "method": {"name": "r²SCAN", "program": "dft", "known_error": "These runs use's own PAW data, which differ from the ground state's."}, "notes": ["Spin–orbit coupling is left out, which can move the gradients at and beside Ta and Ir. In our tests it moved some heavy elements' by next to nothing, and Bi's in Bi₂Se₃ by over half."], "values": {"sites": {"Ir": {"isomer_shift_mm_per_s": 1.24, "quadrupole_splitting_mm_per_s": -0.29}}}, "structure": {"cell": {"a": 4.041, "b": 7.663, "c": 12.125}, "sites": [["Ta", "4g", 0, 0.2503, 0], ["Ta", "8l", 0, 0.25, 0.3335], ["Rh", "2b", 0, 0.5, 0.5], ["Rh", "4i", 0, 0, 0.1665], ["Rh", "4j", 0.5, 0, 0.3323], ["Ir", "2c", 0.5, 0.5, 0]], "relaxed_in": "r²SCAN", "starting_structure": "a calculated one from the Alexandria database"}, "ground_state": {"method": "r²SCAN", "program": "dft", "energy_above_hull_meV_per_atom": 54, "magnetic_order": "none"}, "notes_on_the_results": {"notes": ["The parameters are for atoms at rest. Velocities are for the γ ray of 73 keV. The splitting has the sign of eQVzz, for the ground level's tabulated quadrupole moment Q of +751 mb (Stone, IAEA, INDC(NDS)-0833, 2021).", "At Ir, a coarser mesh of k-points changes the quadrupole splitting by 0.09 mm/s.", "So its gradient, in 10²¹ V/m², isn't given as a value: Vzz = −1.85 along b and η = 0.32.", "By Löwdin's projections in the DFT code, Ir's d orbitals hold 7.90 electrons, and dxy + dx²−y² − (dxz + dyz)/2 − dz² is +0.05, with z along the axis of Vzz. These counts move charge from anions to cations, so they compare only between sites with like neighbours, and to about 0.03 electron. A positive imbalance makes Vzz more positive, but uneven p orbitals, which aren't counted, often outweigh it.", "The isomer shift is against Ir metal, from the density at the nucleus by a straight line that is fitted to the measured shifts of 7 sites. So few sites make the known error itself unsure, and five of them are complex ions, which we calculated in salts of our own choice."]}, "run_times": {"this_property": ["r²SCAN single point with electric field gradients (12 atoms, 1,080 k-points): 2.1 min on 4 vCPUs (Intel Xeon).", "r²SCAN single point with electric field gradients on a coarser k-mesh as a check (12 atoms, 540 k-points): 2.5 min on 4 vCPUs (Intel Xeon).", "r²SCAN single point (12 atoms, 540 k-points): 10 s on 16 vCPUs (AMD EPYC).", "Together these used 21 vCPU-minutes."]}}